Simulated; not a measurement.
{"formula": "Ti2V2C3", "space_group": "C2/m", "property": "surface energy and work function", "of": {"face": "(0 0 1)", "termination": "V, with C at 0.47 Å beneath it as cut"}, "method": {"name": "r²SCAN on a slab", "program": "dft", "known_error": "In our r²SCAN tests, work functions were 0.2 eV too low on average and up to 0.7 (37 faces of 16 crystals), and five elements' mean surface energies within 21% of measurement; compounds' are untested."}, "notes": ["The surface stress is rough: in our test on one face of a metal, it went from 0.8 to 1.9 N/m with the mesh and the thickness.", "The cut breaks 26.3 Ti–V (3.09 Å), 13.2 V–C (2.03 Å) and 13.2 V–V (2.77 Å) bonds per nm², for the two new faces together.", "The slab is bare and stoichiometric. A learned potential (PET-OMat) chose its cut and starting positions, from which r²SCAN relaxed it. A reconstruction may have been missed, and no other thickness was tried."], "structure": {"cell": {"a": 10.065, "b": 3.021, "c": 5.115, "beta": 104.05}, "sites": [["Ti", "4i", 0.3807, 0, 0.1331], ["V", "4i", 0.1425, 0, 0.3521], ["C", "2a", 0, 0, 0], ["C", "4i", 0.2478, 0, 0.7437]], "relaxed_in": "r²SCAN", "starting_structure": "a calculated one from the Alexandria database", "slab": {"atoms": 21, "thickness_A": 14.9, "surface_cell": {"a": 3.02, "b": 5.25, "gamma": 73.3}}}, "values": {"surface_energy_J_per_m2": 2.54, "work_function_eV": 3.65, "tensile_surface_stress_averaged_over_directions_N_per_m": 1.6, "outer_atoms_move_out_from_slab_middle_A": {"V": -0.12}}, "ground_state": {"method": "r²SCAN", "program": "dft", "energy_above_hull_meV_per_atom": 0, "magnetic_order": "none"}, "run_times": {"this_property": ["The learned potential PET-OMat, first guess at the structure, which DFT may not use (7 atoms): 8 s on 4 vCPUs (AMD EPYC).", "The learned potential PET-OMat, screening and relaxations of candidate slabs, 3 runs (at most 112 atoms): from 25 s (1 face) to 3.0 min (15 faces) on 16 vCPUs, summing to 4.2 min.", "r²SCAN relaxation in a fixed cell (35 atoms, 42 k-points, cell with vacuum, 5 steps): 30 s on 16 vCPUs (AMD EPYC).", "r²SCAN single point, 2 runs: 23 s (7 atoms, 2,772 k-points) and 29 s (35 atoms, 90 k-points, cell with vacuum) on 16 vCPUs.", "r²SCAN single point (7 atoms, 2,790 k-points): 1.7 min on 4 vCPUs (Intel Xeon Platinum 8488C).", "r²SCAN relaxation in a fixed cell, 3 runs (cell with vacuum): from 25 s (21 atoms, 96 k-points, 6 steps) to 79 s (42 atoms, 48 k-points, 5 steps) on 16 vCPUs, summing to 2.6 min.", "r²SCAN single point, 5 runs: from 27 s (7 atoms, 2,772 k-points) to 1.8 min (42 atoms, 99 k-points, cell with vacuum) on 16 vCPUs, summing to 4.8 min.", "Together these used 3.6 vCPU-hours.", "These runs were for 4 cuts of its faces together."]}}